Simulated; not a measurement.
{"formula": "SbTe3", "space_group": "C2/m", "property": "orbital make-up of the electronic states", "method": {"name": "r²SCAN+rVV10, with Löwdin's projections of the states", "program": "our DFT code", "known_error": "In our tests on 61 crystals, our DFT code and VASP agreed within 0.05 eV on a centre and 1 point on a share nine times in ten, but another choice of orbitals often changes a share by 10 to 60% of itself, and typically moves a centre by 0.1 eV, or by 0.3 for an early metal's d and 0.7 for a metal's p."}, "notes": ["Our DFT code projects the states on free atoms' orbitals, made orthogonal by Löwdin's method, and our own script averages over energy, so counts and shares are approximate.", "A shell's centre is the mean energy of the middle 80% of its filled states, over all its element's atoms, and its marks are the means around their 10% and 90% points. Its count includes its share of the bonds, so a formally empty shell has one too.", "Energies are from the Fermi level, and states are counted down to −17 eV. A shell may have gaps between its marks, so its centre is a mean and needn't be a level. Weight in a distant band can pull a mark far out, and the centre too.", "Densities of states are of both spins, and are converged to about 5%, except beside narrow peaks and in dips. Those at the Fermi level are averaged over about 0.1 eV, so beside a steep edge they take in its tail.", "The rest of the states lies in shells that aren't named, such as most elements' outer s, or in no orbital, as between the atoms.", "These states are calculated without spin–orbit coupling, which would split Sb 5p and Te 5p."], "values": {"filled_shells": {"Sb 5s": {"electrons_per_atom": 1.9, "centre_eV": -9.16, "lower_mark_eV": -12.3, "upper_mark_eV": -3.6}, "Sb 5p": {"electrons_per_atom": 3.1, "centre_eV": -3.37, "lower_mark_eV": null, "upper_mark_eV": -0.6}, "Te 5s": {"electrons_per_atom": 1.9, "centre_eV": -11.57, "lower_mark_eV": -13.2, "upper_mark_eV": -6.5}, "Te 5p": {"electrons_per_atom": 4.0, "centre_eV": -3.32, "lower_mark_eV": -6.7, "upper_mark_eV": -0.7}}, "states_at_the_fermi_level_per_eV_per_atom": 0.56, "mean_states_per_eV_per_atom_in_ranges_from_the_fermi_level": {"−1.5 to 0 eV": 0.52, "−0.3 to 0 eV": 0.56, "0 to 0.3 eV": 0.59, "0 to 1.5 eV": 0.51}, "shares_at_the_fermi_level_percent": {"Te 5p": 73, "Sb 5p": 17, "Te 5s": 5, "Sb 5s": 3, "the rest": 3}, "states_at_the_fermi_level_per_eV_per_atom_of_its_element": {"Sb 5s": 0.061, "Sb 5p": 0.37, "Te 5s": 0.034, "Te 5p": 0.55}}, "structure": {"cell": {"a": 7.649, "b": 4.386, "c": 7.854, "beta": 108.38}, "sites": [["Sb", "2a", 0, 0, 0], ["Te", "2d", 0, 0.5, 0.5], ["Te", "4i", 0.2548, 0, 0.7616]], "relaxed_in": "r²SCAN+rVV10", "starting_structure": "a calculated one from the Alexandria database"}, "ground_state": {"method": "r²SCAN+rVV10", "program": "our DFT code", "energy_above_hull_meV_per_atom": 111, "magnetic_order": "none"}, "notes_on_the_results": {"notes": ["Part of Sb 5p lies far down, among the s bands, which pull its lower mark down to −8.7 eV, so that isn't given as a value.", "Within 1.5 eV of the Fermi level the density of states, per eV and atom and averaged over about 0.1 eV, is highest (0.75) at −0.85 eV. Within 1.5 eV of the Fermi level it is lowest (0.16) at −1.35 eV.", "The remaining notes are on the crystal's structure and ground state.", "The crystal's structure is within 0.1 Å of space group R-3m."]}, "run_times": {"this_property": ["Our DFT code, r²SCAN+rVV10 single point with density of states (4 atoms, 500 k-points, 2,916-point k-mesh for the density of states): 20 s on 16 vCPUs (AMD EPYC)."]}}